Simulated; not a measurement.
{"formula": "Cs4CmO5", "space_group": "I4", "property": "relaxed structure and formation energy", "method": {"name": "r²SCAN", "program": "dft", "known_error": "On compounds of Pa to Cm in our tests, with or without rVV10, it missed over 50 measured formation enthalpies by 0.07 to 0.08 eV per atom and 147 volumes by 2.2% on average."}, "notes": ["DFT took every step of the relaxation. No distortion of lower symmetry was looked for, except any that an order of spins or orbitals brings, so the crystal may be unstable against one.", "The values with spin–orbit coupling rest on a further run, with no atom moved and the spins started along c. All the others leave it out. With Pa to Cm we haven't tested the coupling's effect on the formation energy against measurement, and it can differ much between functionals and between programs.", "The hull is built from a list of measured and predicted phases of these elements, in the same method. Most of those were relaxed by a learned potential and then loosely by DFT, which in a few left the potential's cell as it was.", "In our tests the cohesive energies of Th to Cm missed by up to 1 eV per atom.", "The density takes Cm's mass number as 247.", "The states at the Fermi level are averaged over about 0.1 eV.", "A label such as O1 counts that element's sites, in the structure's order.", "The formation energy is relative to bcc Cs, antiferromagnetic distorted double hcp Cm and O₂ molecules.", "Our list of phases has no other structure of this formula, so none was compared.", "Nearly all the compounds of Cm from which the hull is built are copies of like elements' compounds, so a missing competing phase is likelier than usual.", "A partly filled 5f shell has several states in r²SCAN, and a calculation can end in one that is up to 0.1 eV per atom above the lowest, with another gap and another ranking of the magnetic orders.", "The moments on curium are the spins alone, without the orbital moment, which opposes the spin and is usually as large or larger. The real moments on curium, and their order, may be quite different, or they may vanish.", "Curium has no stable isotope, so this crystal is radioactive.", "r²SCAN can give a metal moments that are too large, or that the real one lacks, and can choose the wrong order."], "caution": "Some of these results are doubtful; see the notes after them.", "values": {"formation_energy_eV_per_atom": -1.741, "energy_above_hull_meV_per_atom": 17, "cohesive_energy_eV_per_atom": 3.81, "band_gap_eV": 0.0, "states_at_fermi_level_per_eV_per_atom": 0.61, "unenhanced_sommerfeld_coefficient_mJ_per_K2_per_mol_of_atoms": 1.43, "density_g_per_cm3": 5.85, "volume_Å3_per_atom": 24.37, "magnetic_order": "ferromagnetic", "kind_of_order_is_decided_in_this_method": false, "net_moment_μB_per_formula_unit": 4.0, "formation_energy_with_spin_orbit_eV_per_atom": -1.798, "band_gap_with_spin_orbit_eV": 0.0, "states_at_fermi_level_with_spin_orbit_per_eV_per_atom": 0.81, "dimensions_of_bonding": 3, "is_polar": true, "nearest_neighbours_Å": {"Cm–O": 2.04, "Cs–O": 2.93}, "neighbours": {"Cs": "6 O (5 at 2.93 to 3.13 and 1 at 3.63 Å)", "Cm": "5 O (4 at 2.04 and 1 at 2.14 Å) [CmO₅ square pyramid]", "O1": "1 Cm at 2.14 Å and 4 Cs at 2.93 Å", "O2": "1 Cm at 2.04 Å and 5 Cs (4 at 2.97 to 3.13 and 1 at 3.63 Å)"}, "lowest_mixture_of_other_formulas": [{"formula": "Cs2O2", "space_group": "Immm", "share_of_atoms": 0.6, "formation_energy_eV_per_atom": -1.144, "structure_is_from": "the Materials Project"}, {"formula": "CsCmO2", "space_group": "P6_3/mmc", "share_of_atoms": 0.4, "formation_energy_eV_per_atom": -2.679, "structure_is_by_analogy": true}], "energy_above_that_mixture_meV_per_atom": 17}, "structure": {"cell": {"a": 9.001, "c": 6.015}, "sites": [["Cs", "8c", 0.0972, 0.2995, 0], ["Cm", "2a", 0, 0, 0.4788], ["O", "2a", 0, 0, 0.1228], ["O", "8c", 0.0736, 0.2138, 0.5025]], "relaxed_in": "r²SCAN", "before_relaxation": {"source": "a guess, made by putting other elements into another crystal's structure, with its cell estimated from like compounds, by learned potentials and a fit to DFT's volumes", "space_group": "I4", "cell": {"a": 8.896, "c": 6.059}, "sites": [["Cs", "8c", 0.0932, 0.2981, 0], ["Cm", "2a", 0, 0, 0.4778], ["O", "2a", 0, 0, 0.1418], ["O", "8c", 0.0732, 0.2112, 0.5011]]}}, "notes_on_the_results": {"notes": ["The relaxed crystal is itself among the listed phases, one built by analogy with a form of Cs₄PuO₅.", "The magnetic order is undecided, since the lowest states are too close to rank with confidence.", "A distortion to a lower symmetry strains the crystal by up to 1.0% and shifts atoms by up to 0.03 Å, which is averaged out in the structure that is given.", "r²SCAN puts the filled 5f levels of curium too high and the empty ones too low, which can close a gap, and then makes its magnetic order unreliable. Such salts are usually insulators, so the real crystal may well have a gap.", "Spin–orbit coupling's change in the states at the Fermi level is so large that it may come from a sharp peak in the density of states, and is then unreliable."]}, "run_times": {"relaxation_and_ground_state": ["r²SCAN single point, 8 runs (10 atoms, spin-polarised): from 25 s (45 k-points, light settings) to 2.8 min (100 k-points, light settings) on 4 vCPUs (Intel Xeon), summing to 10 min.", "r²SCAN single point, 22 runs (spin-polarised): from 21 s (20 atoms, 48 k-points, light settings) to 14 min (20 atoms, 96 k-points, light settings) on 16 vCPUs (Intel Xeon), summing to 60 min.", "r²SCAN single point, 2 runs (40 atoms, 48 k-points, spin-polarised, light settings): 13 to 19 min each on 32 vCPUs (Intel Xeon).", "r²SCAN relaxation, 4 runs (spin-polarised): from 2.5 min (10 atoms, 360 k-points, 2 steps) to 16 min (20 atoms, 80 k-points, 8 steps) on 16 vCPUs (Intel Xeon), summing to 28 min.", "r²SCAN single point with band energies, 2 runs (10 atoms, 360 k-points, spin-polarised): 81 s (bands at 10 k-points) and 1.9 min (bands at 242 k-points) on 16 vCPUs (Intel Xeon).", "r²SCAN single point with density of states (10 atoms, 100 k-points, 800-point k-mesh for the density of states, spin-polarised): 68 s on 16 vCPUs (Intel Xeon).", "r²SCAN+SOC single point with density of states (10 atoms, 100 k-points, 800-point k-mesh for the density of states): 6.3 min on 16 vCPUs (Intel Xeon).", "Together these used 44 vCPU-hours."]}}